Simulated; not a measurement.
{"formula": "SrAg4Ga2", "space_group": "Cmmm", "property": "Bader charges", "method": {"name": "r²SCAN, with Bader's analysis of the density", "program": "our DFT code", "known_error": "In our tests on over 100 crystals, our DFT code's and VASP's mean charges of an element differed by 0.01 e in the median, and by about 0.3 e at most, in perchlorates, where our DFT code's match a calculation with all the electrons."}, "notes": ["A Bader charge is not an oxidation state: in a salt it's usually smaller, and in an alloy it also counts how the atoms share the space.", "Our own script averages the atoms' charges, and gives any maximum of the density on a bond between two like atoms of a non-metal or metalloid to those atoms.", "Electrons between the atoms, as in an electride, count as an atom's unless the density has a maximum there."], "values": {"mean_charges_e": {"Sr": 1.42, "Ag": -0.29, "Ga": -0.13}, "mean_basin_volumes_Å3": {"Sr": 19.6, "Ag": 21.0, "Ga": 20.2}}, "structure": {"cell": {"a": 4.563, "b": 13.783, "c": 4.575}, "sites": [["Sr", "2a", 0, 0, 0], ["Ag", "4i", 0, 0.314, 0], ["Ag", "4j", 0, 0.187, 0.5], ["Ga", "4j", 0, 0.4074, 0.5]], "relaxed_in": "r²SCAN", "starting_structure": "a calculated one from the Alexandria database"}, "ground_state": {"method": "r²SCAN", "program": "our DFT code", "energy_above_hull_meV_per_atom": 20, "magnetic_order": "none"}, "run_times": {"this_property": ["Our DFT code, r²SCAN single point with Bader charges (7 atoms, 648 k-points): 28 s on 4 vCPUs (AMD EPYC)."]}}